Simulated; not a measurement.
{"formula": "Sr2Pd4GaSi3", "space_group": "P-4m2", "property": "electric field gradients and quadrupole couplings", "method": {"name": "r²SCAN", "program": "our DFT code", "known_error": "In our tests on 74 crystals, 83 quadrupole couplings of various elements lay typically 10% from the measured ones, and within 25% four times in five, though small ones can be far off."}, "notes": ["The gradients are for atoms at rest. Vzz is the tensor's principal value of largest size. A coupling is the size of eQVzz/h, for the isotope's tabulated quadrupole moment Q (Stone, IAEA, INDC(NDS)-0833, 2021). A site's number counts its element's sites in the structure's order."], "caution": "Some of these results are doubtful; see the notes after them.", "structure": {"cell": {"a": 4.334, "c": 10.015}, "sites": [["Sr", "2g", 0, 0.5, 0.2508], ["Pd", "1a", 0, 0, 0], ["Pd", "1b", 0.5, 0.5, 0], ["Pd", "2g", 0, 0.5, 0.6314], ["Ga", "1c", 0.5, 0.5, 0.5], ["Si", "1d", 0, 0, 0.5], ["Si", "2g", 0, 0.5, 0.8798]], "relaxed_in": "r²SCAN", "starting_structure": "a calculated one from the Alexandria database"}, "values": {"sites": {"Sr": {"Vzz_1e21_V_per_m2": 1.7, "asymmetry": 0.07, "isotope": "87Sr", "quadrupole_coupling_size_MHz": 12.5, "highest_NQR_line_MHz": 2.09}, "Pd1": {"Vzz_1e21_V_per_m2": 5.3, "asymmetry": 0.0, "isotope": "105Pd", "quadrupole_coupling_size_MHz": 84.6, "highest_NQR_line_MHz": 25.4}, "Pd2": {"Vzz_1e21_V_per_m2": 5.41, "asymmetry": 0.0, "isotope": "105Pd", "quadrupole_coupling_size_MHz": 86.4, "highest_NQR_line_MHz": 25.9}, "Pd3": {"Vzz_1e21_V_per_m2": 5.57, "asymmetry": 0.21, "isotope": "105Pd", "quadrupole_coupling_size_MHz": 89.0, "highest_NQR_line_MHz": 26.4}, "Ga": {"Vzz_1e21_V_per_m2": -2.64, "asymmetry": 0.0, "Vzz_axis": "along c", "isotope": "69Ga", "quadrupole_coupling_size_MHz": 10.9, "highest_NQR_line_MHz": 5.46}, "Si1": {"Vzz_1e21_V_per_m2": -2.91, "asymmetry": 0.0}, "Si2": {"Vzz_1e21_V_per_m2": -0.3, "asymmetry": 0.51}}}, "ground_state": {"method": "r²SCAN", "program": "our DFT code", "energy_above_hull_meV_per_atom": 20, "magnetic_order": "none"}, "notes_on_the_results": {"notes": ["By Löwdin's projections, Ga's p orbital along the axis of Vzz holds 0.77 electrons, and the two across it 0.68 each on average. These counts move charge from anions to cations, so they compare only between sites with like neighbours, and to about 0.03 electron. In our tests an imbalance of under 0.2 electron followed the gradient poorly.", "The gradient at Pd1, Pd2 and Pd3 is what is left of large parts that cancel. In our repeats of gradients over 0.3 × 10²¹ V/m² that passed our other checks, our DFT code's and VASP's sizes differed by over a quarter at 3 of 36 sites of Pd and 12 of 55 of Pt.", "At Sr, Pd1, Pd2, Pd3, Si1 and Si2, a coarser mesh of k-points may change the gradient by up to a quarter, or by 0.04 × 10²¹ V/m² where it is small."]}, "run_times": {"this_property": ["Our DFT code, r²SCAN single point with electric field gradients (10 atoms, 2,048 k-points): 22 s on 16 vCPUs (AMD EPYC).", "Our DFT code, r²SCAN single point with electric field gradients (10 atoms, 968 k-points): 34 s on 4 vCPUs (AMD EPYC).", "Our DFT code, r²SCAN single point (10 atoms, 486 k-points): 41 s on 4 vCPUs (AMD EPYC).", "Together these used 11 vCPU-minutes."]}}